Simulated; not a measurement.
{"formula": "Ca2(O2)Br3", "space_group": "C2/m", "property": "magnetic ground state among collinear orders", "method": {"name": "r²SCAN+rVV10", "program": "dft", "known_error": "On insulators without a U in our tests, it told rightly whether a magnet has a net moment or is an antiferromagnet in 124 of 135, missed measured ordered moments by 0.4 μB on average, and gave an order to 9 of 22 that really have none. Its competing phases and elements may have used any of our builds. Put on one zero, their energies agreed within 0.13 meV per atom in nine of ten, but about one magnetic run in fifty ended in another state."}, "notes": ["The moments are spins alone, and a site's is that within a sphere whose radius is about 0.4 of its atom's shortest bond.", "Where the moments lie on non-metals, the gap in r²SCAN+rVV10 can be far narrower than a hybrid functional's."], "caution": "Some of these results are doubtful; see the notes after them.", "values": {"magnetic_order": "antiferromagnetic", "kind_of_order_is_decided_in_this_method": true, "net_moment_μB_per_formula_unit": 0.0, "site_moments_μB": {"O": [0.32, -0.32]}, "list_of_orders": [{"order": "the ground state's order (spins opposed in none of the O–O pairs at 2.95 Å, all at 5.95 Å and none at 6.49 Å)", "energy_meV_per_magnetic_atom": -1.1}, {"order": "spins opposed in none of the O–O pairs at 2.95 Å, all at 5.95 Å and all at 6.49 Å", "energy_meV_per_magnetic_atom": -1.1}, {"order": "spins opposed in all of the O–O pairs at 2.95 Å, none at 5.95 Å and half at 6.49 Å", "energy_meV_per_magnetic_atom": -0.5}, {"order": "spins opposed in all of the O–O pairs at 2.95 Å, all at 5.95 Å and half at 6.49 Å", "energy_meV_per_magnetic_atom": -0.2}, {"order": "parallel spins", "energy_meV_per_magnetic_atom": 0}]}, "structure": {"cell": {"a": 12.901, "b": 4.291, "c": 5.929, "beta": 93.4}, "sites": [["Ca", "4i", 0.3739, 0, 0.7276], ["O", "4g", 0, 0.3437, 0], ["Br", "2c", 0, 0, 0.5], ["Br", "4i", 0.2758, 0, 0.2475]], "relaxed_in": "r²SCAN+rVV10", "starting_structure": "a calculated one from the Alexandria database"}, "ground_state": {"method": "r²SCAN+rVV10", "program": "dft", "energy_above_hull_meV_per_atom": 53}, "notes_on_the_results": {"notes": ["By their coarse meshes of k-points, the list's energies can be several meV off.", "The crystal's relaxation began in space group P-1 with 7 atoms in the primitive cell, and ended within 0.03 Å of the higher symmetry of space group C2/m.", "Spins are parallel out to 5.63 Å, and opposed in all of the O–O pairs at 5.93 Å and in all at 6.08 Å. The spins form alternating (001) layers, 5.9 Å apart.", "This is the lowest state found from 11 collinear starts. The list's distances and energies, per O, are from rougher runs with fewer k-points, on the structure relaxed from parallel spins. With the two compared states relaxed and with the full k-points, this state lies 1.2 meV per O below parallel spins. The list leaves out further states, from 0.0 up."]}}